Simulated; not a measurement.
{"formula": "CuNiF4", "space_group": "Cmmm", "property": "refractive index and optical absorption", "method": {"name": "r²SCAN+U by independent particles, moved to HSE06's gap, without excitons, local fields, phonons or spin–orbit coupling", "program": "dft", "known_error": "We have no test on magnets, and in our tests on 54 other crystals with direct gaps over 1.2 eV, it missed the refractive index measured below the gap by 3% on average."}, "notes": ["HSE06 can hold up moments and open a false gap in a compound that is really a metal, as many with one d electron or a mixed valence are.", "The onsets share the error of HSE06's gap. In our tests on 44 magnetic insulators of 3d metals, HSE06 missed the measured gap, mostly an edge of absorption, by 0.7 eV on average, and was usually too wide.", "Coordinates of k are in the reciprocal axes of the conventional cell.", "The remaining notes are on the crystal's structure and ground state.", "r²SCAN+U can choose the wrong magnetic order, or give one to a crystal that really has none."], "caution": "Some of these results are doubtful; see the notes after them.", "structure": {"cell": {"a": 6.375, "b": 6.592, "c": 3.17}, "sites": [["Cu", "2a", 0, 0, 0], ["Ni", "2c", 0.5, 0, 0.5], ["F", "4g", 0.2981, 0, 0], ["F", "4j", 0, 0.2029, 0.5]], "relaxed_in": "r²SCAN+U (U = 2.4 eV on Ni)", "starting_structure": "a calculated one from the Open Quantum Materials Database"}, "values": {"refractive_index_at_long_wavelengths": 1.56, "electronic_permittivity": 2.42, "refractive_index_at_589_nm": 1.57, "refractive_index_at_589_nm_by_polarisation": {"along a": 1.59, "along b": 1.55, "along c": 1.57}, "birefringence_at_long_wavelengths": 0.032, "birefringence_at_589_nm": 0.034, "abbe_number": 45, "onset_of_direct_absorption_at_1_per_μm_eV": 3.91, "onset_above_band_gap_eV": 0.24, "onset_of_direct_absorption_at_10_per_μm_eV": 4.45, "direct_absorption_at_589_nm_per_μm": 0, "efficiency_of_an_ideal_solar_cell_0.5_μm_thick_by_direct_absorption_percent": 0.2}, "ground_state": {"method": "r²SCAN+U", "program": "dft", "energy_above_hull_meV_per_atom": 28, "magnetic_order": "ferrimagnetic"}, "notes_on_the_results": {"notes": ["Every transition is moved up by 3.24 eV, which makes the least direct gap 3.68 eV, as in HSE06. That is also its band gap, to within 0.02 eV.", "The transition across r²SCAN+U's least direct gap, at the zone-boundary point k = (0, 1, 0), is forbidden or nearly so: its Kane energy 2|p|²/m is under 0.01 eV. No transition at that point up to 3.0 eV higher has a mean Kane energy of 1 eV.", "Some polarisation reaches 1 per μm at 3.80 eV, and at 4.09 eV all of them do, a spread of 0.29 eV. By axis, it is first reached at 4.09 eV along a, 3.92 eV along b and 3.80 eV along c.", "Up to 11 eV, the mean ε₂, smoothed by 0.1 eV, has 6 peaks, of which the lowest in energy and the most prominent are 0.53 at 4.5 eV, 0.61 at 5.4 eV, 0.93 at 8.5 eV and 0.96 at 9.3 eV.", "The shift exceeds the gap that it corrects, so the strength of the absorption near the edge is uncertain. Where that absorption is strong, the index is uncertain too, even at long wavelengths. In a magnet one shift for all transitions is crude, and those within an ion's own shell, which colour many such crystals, are missing.", "The remaining notes are on the crystal's structure and ground state.", "The crystal's relaxation began in space group P2/m with 6 atoms in the primitive cell, and ended within 0.03 Å of the higher symmetry of space group Cmmm.", "Another structure of this formula, one built by analogy with a form of LiCoF₄, in space group P2_1/c, lies 21 meV per atom below the crystal.", "The crystal has moments on Cu, which has no U, and in our tests on such compounds the gap in r²SCAN+U was typically a third of HSE06's."]}, "run_times": {"this_property": ["HSE06 single point with band energies (6 atoms, 128 k-points, bands at 3 k-points, spin-polarised): 17 s on 16 vCPUs (AMD EPYC).", "r²SCAN+U single point with independent-particle optics (6 atoms, 560 k-points, 280-point k-mesh for the optics, 55 bands, k·p interpolation between the k-points, spin-polarised): 53 s on 4 vCPUs (AMD EPYC).", "r²SCAN+U single point with independent-particle optics (6 atoms, 560 k-points, 1 k-point for the optics, 13 empty bands, spin-polarised): 45 s on 4 vCPUs (AMD EPYC).", "Together these used 11 vCPU-minutes."]}}